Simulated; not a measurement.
{"formula": "Ca6Pd2Au", "space_group": "Immm", "property": "Mössbauer parameters", "of": {"nucleus": "197Au"}, "method": {"name": "r²SCAN", "program": "dft", "known_error": "Those of linear gold(I) were 11 to 38% too small, and those of square-planar gold(III) up to 1.9 mm/s off, most of all where the measured one is near zero."}, "notes": ["Spin–orbit coupling is left out, which can move the gradients at and beside Au. In our tests it moved some heavy elements' by next to nothing, and Bi's in Bi₂Se₃ by over half.", "The line was fitted to shifts from −1.47 to +2.45 mm/s, so one outside that range may be further off."], "structure": {"cell": {"a": 9.564, "b": 9.963, "c": 10.737}, "sites": [["Ca", "8l", 0, 0.3121, 0.2456], ["Ca", "8m", 0.1818, 0, 0.1581], ["Ca", "8n", 0.2823, 0.327, 0], ["Pd", "4g", 0, 0.1909, 0], ["Pd", "4i", 0, 0, 0.3716], ["Au", "2b", 0, 0.5, 0.5], ["Au", "2d", 0.5, 0, 0.5]], "relaxed_in": "r²SCAN", "starting_structure": "a calculated one from the Alexandria database"}, "values": {"sites": {"Au1": {"isomer_shift_mm_per_s": null, "quadrupole_splitting_mm_per_s": -0.77, "Vzz_1e21_V_per_m2": -6.79, "asymmetry": 0.64, "Vzz_axis": "along a"}, "Au2": {"isomer_shift_mm_per_s": null, "quadrupole_splitting_mm_per_s": -1.55, "Vzz_1e21_V_per_m2": -14.6, "asymmetry": 0.01, "Vzz_axis": "along b (towards a neighbouring Pd)"}}}, "ground_state": {"method": "r²SCAN", "program": "dft", "energy_above_hull_meV_per_atom": 55, "magnetic_order": "none"}, "notes_on_the_results": {"notes": ["The parameters are for atoms at rest. Velocities are for the γ ray of 77.3 keV. The splitting has the sign of eQVzz, for the ground level's tabulated quadrupole moment Q of +547 mb (Stone, IAEA, INDC(NDS)-0833, 2021). A site's number counts its element's sites in the structure's order.", "At Au1 the isomer shift comes out as +4.67 mm/s.", "At Au2 the isomer shift comes out as +5.60 mm/s.", "By Löwdin's projections in the DFT code, Au1's d orbitals hold 9.73 electrons, and dxy + dx²−y² − (dxz + dyz)/2 − dz² is 0.00, with z along the axis of Vzz; Au2's d orbitals hold 9.71 electrons, and dxy + dx²−y² − (dxz + dyz)/2 − dz² is 0.00, with z along the axis of Vzz. These counts move charge from anions to cations, so they compare only between sites with like neighbours, and to about 0.03 electron. A positive imbalance makes Vzz more positive, but uneven p orbitals, which aren't counted, often outweigh it.", "The isomer shift is against a source in Pt, from the density at the nucleus by a straight line that is fitted to the measured shifts of 12 sites. It misses those by nearly a fifth of their range, so the shift isn't given as a value."]}, "run_times": {"this_property": ["r²SCAN single point with electric field gradients (18 atoms, 384 k-points): 4.7 min on 4 vCPUs (Intel Xeon).", "r²SCAN single point with electric field gradients on a coarser k-mesh as a check (18 atoms, 192 k-points): 2.2 min on 4 vCPUs (Intel Xeon).", "r²SCAN single point (18 atoms, 192 k-points): 23 s on 16 vCPUs (Intel Xeon).", "Together these used 34 vCPU-minutes."]}}